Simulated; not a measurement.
{"material": "amorphous SiO₂/largely crystalline HfO₂ with an oxide layer of 75% Be and 25% Ga", "family": "dipole layers between amorphous silica and largely crystalline hafnia", "design": {"dopant": "Ga", "codopant": "Be", "share": 75}, "added_cations_1e14_per_cm2": {"Be": 5.44, "Ga": 1.81}, "method": "Learned potentials made this structure. NEP89 quenched the two films, and PET-MAD relaxed them, and then, with every mass set to 25 u, melted the middle of the stack at 5000 K, held it at 3200 K for 4.5 ps, cooled it to 1400 K in 9 ps and then to 100 K, and relaxed it. r²SCAN at 500 eV (PAW, Γ point, dipole correction) then relaxed it for up to 12 steps, towards 0.12 eV/Å. Atoms tagged 0 stayed where the potentials put them, and those tagged 2 moved as one body. The undoped stacks' and crystalline oxides' values were calculated beforehand in the DFT code, with the same PAW files. A threshold shift is the vacuum step of a blank, which is the same stack with a layer of HfO₂, less this stack's.", "check_against_measurements": "This method missed its check: for six elements, differences between mean shifts were 0.32 V off, where 0.25 was allowed and predicting no change gives 0.44. That supports a large change's direction, and not its size. The other quantities are unchecked. No measured shift was compared for Be. No measured shift was compared for Ga.", "limits": "There is no silicon channel, gate metal or fixed charge, and the layer was put at the interface by hand. The potentials have no explicit long-range electrostatics. PET-MAD's energies favour large dipoles more than r²SCAN's do, so it probably exaggerates differences between layers. The slab's free faces can set its gap. The melt's height is fixed by an assumed volume for each oxide, which the added thickness mostly repeats.", "note": "This is one small glass. Its step scatters from glass to glass by 0.6 to 1.2 V, depending on the layer, so only the mean of many is a prediction. A state's shares are as the DFT code divides it among the atoms, and another division would give other shares.", "zero_of_the_shifts": "The blank only adds HfO₂ to HfO₂, which should shift nothing, yet its vacuum step lies 0.26 ± 0.05 V from that of the stack with no layer, for an unknown cause. So the zero of these shifts is unsure by about that much, and those from the blank were mostly more negative than the measured ones.", "threshold_shift_of_all_cells_V": {"mean": 0.144, "standard_error": 0.078, "cells": 127, "mean_from_the_stack_with_no_layer": 0.412}, "r2SCAN": {"vacuum_step_hafnia_less_silica_eV": -0.7, "slab_gap_eV": 4.159, "highest_filled_state_shares": {"O": 0.94, "Si": 0.01, "Hf": 0.01, "Be": 0.03, "Ga": 0.02}, "lowest_empty_state_shares": {"O": 0.56, "Si": 0.11, "Hf": 0.17, "Be": 0.01, "Ga": 0.14}, "threshold_shift_V": -0.067, "largest_force_left_eV_per_angstrom": 0.097, "dopants": {"Be": {"effective_coordination_number": 3.32, "oxygen_bond_angstrom": 1.593, "share_of_its_oxygens_on_Si": 0.37, "share_of_its_oxygens_on_Hf": 0.63}, "Ga": {"effective_coordination_number": 3.77, "oxygen_bond_angstrom": 1.843, "share_of_its_oxygens_on_Si": 0.62, "share_of_its_oxygens_on_Hf": 0.5}}, "Si_O_Si_bridges": 42, "oxygens_on_one_Si": 12, "O_O_bonds": 0}, "structure_from_the_learned_potentials": {"cell_angstrom": [10.5, 10.5, 28.0], "elements": "O Si Si O O Si Si O O Si O O O O O O Si Si O O O O O Si O O O O O Si O O Si Si Si O O O O O Si O Si O O Si O Si O O O O O O Si Si Si O Si O Si O O O O O Si Si Si O O O O O Hf O O O O O Hf O Hf O Hf O O O O Hf O O O O O Hf O Hf Hf O Hf O O Hf Hf O O O O Hf O O Hf O O Hf Hf O Hf Hf O Hf Hf O O O Hf O O O O Hf O Hf O O Hf Hf O O O O O O O Be Be O O Be O O Ga Ga O Be Be O O O Be", "tags": "10001001011011011111001100001111101001110010110010011001110010110010011122221221212122121122222112222121121211221221121211111121211221122211111111111111111111111", "positions_angstrom": [[0.798, 3.529, 10.965], [0.858, 0.258, 6.695], [0.683, 7.931, 6.347], [0.767, 7.976, 7.977], [6.71, 1.709, 13.67], [5.648, 7.048, 6.601], [1.409, 3.101, 6.76], [2.636, 7.787, 12.596], [6.904, 7.275, 5.549], [1.859, 5.152, 15.052], [9.824, 1.153, 11.252], [8.52, 2.298, 8.222], [2.083, 2.114, 13.048], [4.606, 1.966, 12.086], [2.857, 6.079, 8.067], [0.816, 5.255, 13.717], [3.684, 7.296, 13.731], [6.098, 1.386, 12.18], [8.374, 9.427, 11.703], [2.05, 8.885, 10.19], [10.346, 3.455, 6.502], [1.143, 9.414, 5.813], [3.05, 10.289, 12.246], [9.807, 10.072, 11.288], [4.306, 6.373, 5.946], [8.108, 4.556, 7.001], [7.948, 8.412, 7.634], [8.141, 2.042, 5.749], [5.977, 10.277, 12.093], [7.769, 2.69, 9.683], [4.882, 6.314, 13.007], [4.456, 6.321, 10.333], [5.576, 6.406, 11.494], [8.178, 8.204, 6.013], [6.854, 9.272, 11.204], [1.36, 10.481, 8.218], [1.685, 6.778, 5.819], [2.553, 1.644, 10.49], [6.53, 9.516, 9.637], [2.397, 3.636, 15.198], [8.206, 0.493, 6.303], [6.148, 6.028, 7.75], [7.061, 1.432, 15.273], [6.993, 0.261, 7.398], [2.306, 9.878, 16.362], [2.054, 9.097, 11.804], [1.627, 2.932, 8.347], [8.802, 3.104, 6.826], [10.004, 9.447, 9.795], [5.395, 8.51, 7.331], [6.852, 3.969, 9.252], [8.768, 3.559, 10.699], [3.195, 4.137, 9.923], [9.749, 0.4, 6.817], [2.838, 5.842, 6.473], [2.004, 3.032, 9.913], [8.292, 5.152, 10.893], [6.782, 5.289, 11.534], [6.639, 9.308, 8.066], [1.596, 1.596, 6.127], [3.064, 1.412, 12.032], [2.412, 4.269, 6.187], [6.354, 7.786, 11.487], [6.944, 1.792, 10.774], [9.667, 7.594, 5.824], [8.064, 9.692, 5.308], [3.046, 5.734, 9.682], [0.899, 9.18, 9.068], [7.376, 5.182, 8.318], [8.341, 5.918, 9.443], [8.676, 1.275, 15.338], [9.418, 5.624, 11.987], [4.599, 6.572, 20.881], [4.269, 8.321, 22.692], [3.12, 10.072, 22.266], [7.078, 4.822, 22.645], [3.639, 1.422, 15.051], [9.522, 8.325, 22.689], [7.12, 10.075, 20.686], [1.273, 5.57, 16.512], [0.456, 1.322, 21.159], [1.752, 6.162, 10.576], [5.713, 4.821, 21.167], [0.706, 1.327, 15.217], [3.123, 3.072, 22.263], [1.825, 4.827, 22.642], [2.995, 1.338, 18.98], [7.126, 6.566, 20.684], [9.364, 6.07, 15.6], [6.56, 9.937, 18.151], [4.596, 3.072, 20.873], [4.595, 10.075, 20.881], [9.847, 6.576, 20.876], [1.824, 1.322, 22.632], [9.521, 4.827, 22.692], [1.509, 6.597, 18.46], [5.756, 8.307, 19.055], [8.376, 6.572, 22.269], [5.711, 1.324, 21.17], [9.519, 1.318, 22.687], [8.374, 3.073, 22.274], [4.342, 8.529, 14.491], [1.871, 3.076, 20.679], [2.395, 3.324, 18.62], [7.464, 6.557, 16.294], [7.126, 3.073, 20.688], [5.743, 4.798, 19.061], [9.847, 3.076, 20.884], [0.524, 0.31, 18.255], [2.371, 9.927, 18.507], [9.841, 10.072, 20.871], [7.08, 8.322, 22.638], [9.867, 1.524, 17.128], [1.871, 10.069, 20.678], [1.875, 6.572, 20.679], [6.854, 3.278, 18.283], [4.759, 6.557, 18.457], [4.265, 1.327, 22.691], [9.663, 8.909, 17.755], [3.123, 6.571, 22.267], [3.146, 5.251, 18.518], [4.186, 10.146, 15.642], [9.887, 4.727, 17.308], [5.503, 6.53, 16.667], [0.639, 4.802, 19.073], [7.705, 8.352, 17.21], [0.462, 4.826, 21.164], [5.921, 1.415, 18.922], [1.828, 8.324, 22.636], [4.165, 2.87, 17.489], [9.99, 6.816, 17.898], [8.374, 10.071, 22.268], [7.077, 1.326, 22.646], [9.166, 4.837, 14.085], [7.244, 5.632, 14.366], [4.267, 4.818, 22.686], [0.46, 8.326, 21.161], [5.709, 8.323, 21.167], [9.629, 2.983, 13.21], [8.454, 0.139, 18.039], [7.818, 5.058, 17.494], [0.856, 2.898, 17.518], [6.598, 2.598, 16.332], [0.805, 8.484, 19.048], [6.278, 0.088, 15.881], [2.077, 2.101, 14.589], [5.786, 5.234, 14.059], [0.506, 9.42, 12.226], [4.473, 10.315, 17.659], [0.963, 10.328, 15.684], [8.842, 2.923, 18.17], [10.27, 9.459, 16.055], [0.821, 5.215, 11.797], [4.242, 3.113, 15.664], [2.985, 6.268, 14.736], [9.861, 2.171, 14.568], [9.996, 2.596, 11.721], [5.051, 4.094, 14.496], [9.701, 3.549, 15.595], [3.139, 7.887, 18.297], [4.409, 1.428, 18.24]]}, "structure_after_r2SCAN": {"cell_angstrom": [10.5, 10.5, 28.0], "elements": "O Si Si O O Si Si O O Si O O O O O O Si Si O O O O O Si O O O O O Si O O Si Si Si O O O O O Si O Si O O Si O Si O O O O O O Si Si Si O Si O Si O O O O O Si Si Si O O O O O Hf O O O O O Hf O Hf O Hf O O O O Hf O O O O O Hf O Hf Hf O Hf O O Hf Hf O O O O Hf O O Hf O O Hf Hf O Hf Hf O Hf Hf O O O Hf O O O O Hf O Hf O O Hf Hf O O O O O O O Be Be O O Be O O Ga Ga O Be Be O O O Be", "tags": "10001001011011011111001100001111101001110010110010011001110010110010011122221221212122121122222112222121121211221221121211111121211221122211111111111111111111111", "positions_angstrom": [[0.863, 3.596, 10.836], [0.858, 0.258, 6.695], [0.683, 7.931, 6.347], [0.767, 7.976, 7.977], [6.844, 1.819, 13.468], [5.648, 7.048, 6.601], [1.409, 3.101, 6.76], [2.715, 7.901, 12.532], [6.904, 7.275, 5.549], [2.012, 5.285, 14.862], [9.948, 1.226, 11.107], [8.52, 2.298, 8.222], [2.199, 2.361, 12.85], [4.692, 2.024, 11.918], [2.857, 6.079, 8.067], [0.961, 5.358, 13.561], [3.825, 7.425, 13.609], [6.157, 1.412, 12.06], [8.409, 9.604, 11.723], [2.073, 8.95, 10.176], [10.346, 3.455, 6.502], [1.143, 9.414, 5.813], [3.069, 10.406, 12.244], [9.862, 10.156, 11.259], [4.306, 6.373, 5.946], [8.108, 4.556, 7.001], [7.948, 8.412, 7.634], [8.141, 2.042, 5.749], [5.977, 10.296, 12.058], [7.805, 2.713, 9.655], [4.995, 6.451, 12.873], [4.581, 6.371, 10.23], [5.704, 6.464, 11.385], [8.178, 8.204, 6.013], [6.921, 9.338, 11.181], [1.36, 10.481, 8.218], [1.685, 6.778, 5.819], [2.637, 1.656, 10.375], [6.553, 9.57, 9.624], [2.57, 3.782, 15.027], [8.206, 0.493, 6.303], [6.148, 6.028, 7.75], [7.233, 1.57, 15.05], [6.993, 0.261, 7.398], [2.457, 10.076, 16.065], [2.094, 9.202, 11.78], [1.627, 2.932, 8.347], [8.802, 3.104, 6.826], [10.007, 9.416, 9.81], [5.395, 8.51, 7.331], [6.852, 3.969, 9.252], [8.826, 3.603, 10.614], [3.295, 4.158, 9.877], [9.749, 0.4, 6.817], [2.838, 5.842, 6.473], [2.093, 3.064, 9.863], [8.379, 5.197, 10.815], [6.873, 5.315, 11.462], [6.639, 9.308, 8.066], [1.596, 1.596, 6.127], [3.146, 1.51, 11.921], [2.412, 4.269, 6.187], [6.558, 7.799, 11.385], [7.03, 1.747, 10.683], [9.667, 7.594, 5.824], [8.064, 9.692, 5.308], [3.152, 5.758, 9.652], [0.899, 9.18, 9.068], [7.376, 5.182, 8.318], [8.38, 5.945, 9.364], [8.841, 1.408, 15.082], [9.537, 5.714, 11.835], [4.758, 6.784, 20.555], [4.428, 8.534, 22.366], [3.279, 10.284, 21.94], [7.237, 5.034, 22.32], [3.802, 1.583, 14.761], [9.681, 8.537, 22.363], [7.279, 10.288, 20.36], [1.377, 5.727, 16.277], [0.616, 1.534, 20.834], [1.893, 6.224, 10.548], [5.872, 5.033, 20.842], [0.864, 1.513, 14.966], [3.282, 3.284, 21.938], [1.984, 5.04, 22.316], [3.162, 1.543, 18.681], [7.285, 6.778, 20.358], [9.529, 6.237, 15.358], [6.723, 10.138, 17.875], [4.755, 3.284, 20.547], [4.754, 10.287, 20.556], [10.006, 6.788, 20.55], [1.983, 1.534, 22.306], [9.68, 5.04, 22.366], [1.657, 6.808, 18.152], [5.899, 8.504, 18.736], [8.535, 6.784, 21.943], [5.87, 1.536, 20.845], [9.678, 1.53, 22.362], [8.534, 3.285, 21.948], [4.532, 8.656, 14.314], [2.03, 3.288, 20.354], [2.578, 3.524, 18.315], [7.654, 6.761, 16.056], [7.286, 3.285, 20.362], [5.882, 5.008, 18.748], [10.006, 3.288, 20.558], [0.683, 0.508, 17.976], [2.54, 10.134, 18.212], [10.0, 10.284, 20.545], [7.239, 8.534, 22.312], [10.016, 1.726, 16.88], [2.03, 10.281, 20.353], [2.034, 6.784, 20.354], [7.005, 3.483, 18.02], [4.904, 6.758, 18.139], [4.424, 1.539, 22.366], [9.822, 9.12, 17.477], [3.282, 6.783, 21.941], [3.294, 5.458, 18.187], [4.338, 10.323, 15.38], [10.022, 4.907, 17.087], [5.686, 6.703, 16.367], [0.801, 5.013, 18.777], [7.868, 8.562, 16.946], [0.621, 5.038, 20.839], [6.074, 1.612, 18.626], [1.987, 8.536, 22.31], [4.363, 3.054, 17.205], [10.121, 7.026, 17.63], [8.533, 10.284, 21.942], [7.236, 1.538, 22.321], [9.283, 4.96, 13.914], [7.385, 5.776, 14.17], [4.426, 5.03, 22.361], [0.62, 8.538, 20.835], [5.868, 8.536, 20.842], [9.761, 3.114, 13.02], [8.614, 0.347, 17.76], [7.968, 5.257, 17.258], [1.008, 3.077, 17.288], [6.782, 2.769, 16.062], [0.974, 8.695, 18.737], [6.444, 0.241, 15.649], [2.214, 2.297, 14.385], [5.938, 5.379, 13.879], [0.552, 9.523, 12.215], [4.621, 10.514, 17.382], [1.114, 10.512, 15.397], [8.982, 3.113, 17.92], [10.427, 9.647, 15.774], [0.93, 5.248, 11.697], [4.443, 3.256, 15.385], [3.161, 6.386, 14.617], [10.01, 2.314, 14.346], [10.108, 2.676, 11.567], [5.21, 4.178, 14.146], [9.826, 3.68, 15.403], [3.287, 8.088, 17.964], [4.574, 1.617, 17.95]]}, "run_times": ["melt and quench of 2 cells with the learned potential PET-MAD, 64 runs (161 atoms): 1,880 to 5,848 s each on 4 vCPUs (AMD EPYC, Intel Xeon).", "r²SCAN relaxation, 127 runs (161 atoms): 128 to 845 s each on 16 vCPUs (AMD EPYC, Intel Xeon).", "HSE06 single point, 4 runs (161 atoms): 317 to 617 s each on 16 vCPUs (AMD EPYC)."]}